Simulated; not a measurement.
{"formula": "BaAgIn2", "space_group": "Cmcm", "property": "electric field gradients and quadrupole couplings", "method": {"name": "r²SCAN", "program": "dft", "known_error": "In our tests on 74 crystals, 83 quadrupole couplings of various elements lay typically 10% from the measured ones, and within 25% four times in five, though small ones can be far off."}, "notes": ["The gradients are for atoms at rest. Vzz is the tensor's principal value of largest size. A coupling is the size of eQVzz/h, for the isotope's tabulated quadrupole moment Q (Stone, IAEA, INDC(NDS)-0833, 2021).", "Spin–orbit coupling is left out, which can move the gradients at and beside In. In our tests it moved some heavy elements' by next to nothing, and Bi's in Bi₂Se₃ by over half."], "caution": "Some of these results are doubtful; see the notes after them.", "values": {"sites": {"Ba": {"Vzz_1e21_V_per_m2": 8.13, "asymmetry": 0.6, "isotope": "137Ba", "quadrupole_coupling_size_MHz": 46.4, "highest_NQR_line_MHz": 24.5}, "Ag": {"Vzz_1e21_V_per_m2": 5.17, "asymmetry": 0.33}, "In": {"Vzz_1e21_V_per_m2": 6.84, "asymmetry": 0.8, "Vzz_axis": "at 53° to its shortest bond (to Ag)", "isotope": "115In", "quadrupole_coupling_size_MHz": 128, "highest_NQR_line_MHz": 20.1}}}, "structure": {"cell": {"a": 4.606, "b": 12.651, "c": 8.064}, "sites": [["Ba", "4c", 0, 0.0481, 0.25], ["Ag", "4c", 0, 0.7715, 0.25], ["In", "8f", 0, 0.3359, 0.0584]], "relaxed_in": "r²SCAN", "starting_structure": "a calculated one from the Alexandria database"}, "ground_state": {"method": "r²SCAN", "program": "dft", "energy_above_hull_meV_per_atom": 46, "magnetic_order": "none"}, "notes_on_the_results": {"notes": ["By Löwdin's projections, In's p orbital along the axis of Vzz holds 0.68 electrons, and the two across it 0.77 each on average. These counts move charge from anions to cations, so they compare only between sites with like neighbours, and to about 0.03 electron. In our tests an imbalance of under 0.2 electron followed the gradient poorly.", "At Ba and Ag, a coarser mesh of k-points may change the gradient by up to a quarter, or by 0.04 × 10²¹ V/m² where it is small.", "The remaining notes are on the crystal's structure and ground state.", "The crystal's relaxation began in space group P2_1/m with 8 atoms in the primitive cell, and ended within 0.03 Å of the higher symmetry of space group Cmcm."]}, "run_times": {"this_property": ["r²SCAN single point with electric field gradients, 2 runs (8 atoms): 13 s (864 k-points) and 24 s (1,800 k-points) on 16 vCPUs (AMD EPYC).", "r²SCAN single point (8 atoms, 384 k-points): 34 s on 4 vCPUs (AMD EPYC).", "Together these used 12 vCPU-minutes."]}}